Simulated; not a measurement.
{"formula": "Na3AlH6", "space_group": "P2_1/c", "property": "surface energy and band edges", "of": {"face": "(0 0 1)", "terminations": ["H, with 2 Na at 0.25 Å beneath it as cut", "H, with H at 0.13 Å and NaAl at 0.47 Å beneath it as cut"]}, "method": {"name": "r²SCAN on a slab, with HSE06 for the band edges that are marked so", "program": "dft", "known_error": "In our tests on ten faces, ionisation energies were on average 0.4 eV off in HSE06 and 0.8 in r²SCAN, and up to 1.1 and 1.7 too low (MgO), and seven faces' affinities 0.3 and 0.4 eV off on average, and up to 0.9 and 1.2; the surface energy is untested."}, "notes": ["The band edges are the crystal's own, and leave out the face's states in the gap, which either side may hold.", "The slab's two sides differ, so its energy and stress are their means, and any pair of numbers is in the order of the terminations.", "The slab is bare and stoichiometric. A learned potential (PET-OMat) chose its cut and starting positions, from which r²SCAN relaxed it, with its middle held. A reconstruction may have been missed.", "The remaining notes are on the crystal's structure and ground state.", "The gap in r²SCAN is typically 20 to 30% too narrow, by our tests."], "structure": {"cell": {"a": 5.312, "b": 5.503, "c": 9.297, "beta": 124.8}, "sites": [["Na", "2a", 0, 0, 0], ["Na", "4e", 0.2581, 0.0482, 0.7474], ["Al", "2d", 0.5, 0, 0.5], ["H", "4e", 0.1841, 0.045, 0.283], ["H", "4e", 0.2732, 0.6699, 0.0443], ["H", "4e", 0.3994, 0.2327, 0.0612]], "relaxed_in": "r²SCAN", "starting_structure": "a measured one, of the deuterated compound, from the Crystallography Open Database", "slab": {"atoms": 60, "thickness_A": 22.9, "surface_cell": {"a": 5.31, "b": 5.5, "gamma": 90.0}}}, "values": {"mean_surface_energy_J_per_m2": 0.42, "ionisation_energy_eV": [4.67, 4.9], "electron_affinity_eV": [1.13, 1.36], "ionisation_energy_hse06_eV": [5.05, 5.3], "electron_affinity_hse06_eV": [1.04, 1.29], "filled_surface_states_above_valence_top_eV": 0.28, "mean_tensile_surface_stress_averaged_over_directions_N_per_m": 0.3, "outer_atoms_move_out_from_slab_middle_A": [{"H": 0.06}, {"H": 0.28}]}, "ground_state": {"method": "r²SCAN", "program": "dft", "energy_above_hull_meV_per_atom": 0, "magnetic_order": "none"}, "notes_on_the_results": {"notes": ["The cut breaks 13.7 Na–H (2.24 to 2.55 Å) and 3.4 Al–H (1.76 Å) bonds per nm², besides 10.3 Na–H (2.62 to 2.76 Å) contacts, for the two new faces together."]}, "run_times": {"this_property": ["The learned potential PET-OMat, first guess at the structure, which DFT may not use (20 atoms): 14 s on 4 vCPUs (AMD EPYC).", "The learned potential PET-OMat, screening and relaxations of candidate slabs, 3 runs (at most 128 atoms): from 90 s (1 face) to 18 min (14 faces) on 16 vCPUs, summing to 23 min.", "r²SCAN single point, 11 runs (cell with vacuum): from 7 s (40 atoms, 9 k-points) to 35 s (60 atoms, 12 k-points) on 16 vCPUs (Intel Xeon), summing to 3.7 min.", "r²SCAN single point, 5 runs: from 6 s (20 atoms, 60 k-points) to 31 s (40 atoms, 6 k-points, cell with vacuum) on 4 vCPUs (Intel Xeon), summing to 2.1 min.", "r²SCAN single point, 2 runs (20 atoms): 5 s (60 k-points) and 10 s (4×4×4 k-mesh) on 4 vCPUs.", "r²SCAN single point (40 atoms, 16 k-points, cell with vacuum): 8 s on 16 vCPUs (AMD EPYC).", "r²SCAN relaxation in a fixed cell (40 atoms, 12 k-points, cell with vacuum, 5 steps): 23 s on 4 vCPUs (AMD EPYC 9R45).", "r²SCAN relaxation in a fixed cell, 9 runs (cell with vacuum): from 15 s (40 atoms, 12 k-points, 4 steps) to 39 s (60 atoms, 12 k-points, 5 steps) on 16 vCPUs (Intel Xeon), summing to 4.0 min.", "r²SCAN single point with band energies, 5 runs (60 atoms, cell with vacuum): from 60 s (12 k-points, bands at 29 k-points) to 88 s (16 k-points, bands at 38 k-points) on 16 vCPUs (Intel Xeon), summing to 5.7 min.", "r²SCAN single point with band energies, 2 runs (20 atoms, bands at 1 k-point): 5 s (24 k-points) and 6 s (36 k-points) on 4 vCPUs (Intel Xeon).", "HSE06 single point with band energies (20 atoms, 24 k-points, bands at 1 k-point): 11 s on 16 vCPUs (Intel Xeon).", "HSE06 single point, 5 runs (40 atoms, cell with vacuum): from 23 s to 33 s (both of those: 6 k-points) on 16 vCPUs (Intel Xeon), summing to 2.4 min.", "Together these used 11 vCPU-hours.", "These runs were for 5 cuts of its faces together."]}}